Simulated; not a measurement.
{"formula": "Fe4Al3Si", "space_group": "P4/mmm", "property": "altermagnetism and spin splitting", "method": {"name": "r²SCAN", "program": "dft", "known_error": "Its classing of a given order agreed with a second analysis for all 137 antiferromagnets in our tests, so it is as sure as the calculated order and structure."}, "notes": ["The remaining notes are on the crystal's structure and ground state.", "r²SCAN puts the magnetic metals Cr, Fe and Co too low in energy beside many of their compounds, so one that has been made can seem unstable, most of all where that element is among its competing phases.", "r²SCAN can give a metal moments that are too large, or that the real one lacks, and can choose the wrong order."], "structure": {"cell": {"a": 2.743, "c": 12.611}, "sites": [["Fe", "2g", 0, 0, 0.1407], ["Fe", "2g", 0, 0, 0.3947], ["Al", "1c", 0.5, 0.5, 0], ["Al", "2h", 0.5, 0.5, 0.2784], ["Si", "1d", 0.5, 0.5, 0.5]], "relaxed_in": "r²SCAN", "starting_structure": "a calculated one from the Alexandria database"}, "values": {"is_altermagnet": false, "largest_spin_moment_within_a_sphere_μB": 2.56}, "ground_state": {"method": "r²SCAN", "program": "dft", "energy_above_hull_meV_per_atom": 30, "magnetic_order": "antiferromagnetic"}, "notes_on_the_results": {"notes": ["In the calculated order, spins are parallel out to 2.74 Å, and opposed in all of the Fe1–Fe1 pairs at 3.55 Å and in none at 3.88 Å. An element's sites are numbered as they come in the structure. The real crystal's pattern can be another.", "It isn't an altermagnet, since a translation takes one spin's atoms to the other's, which makes the two spins' bands the same at every k-point. None of the orders that were searched is one."]}}